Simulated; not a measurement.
{"material": "amorphous SiO₂/largely crystalline HfO₂ with an oxide layer of Nb", "family": "dipole layers between amorphous silica and largely crystalline hafnia", "design": {"dopant": "Nb", "codopant": null, "share": 50}, "added_cations_1e14_per_cm2": {"Nb": 7.26}, "method": "Learned potentials made this structure. NEP89 quenched the two films, and PET-MAD relaxed them, and then, with every mass set to 25 u, melted the middle of the stack at 5000 K, held it at 3200 K for 4.5 ps, cooled it to 1400 K in 9 ps and then to 100 K, and relaxed it. r²SCAN at 500 eV (PAW, Γ point, dipole correction) then relaxed it for up to 12 steps, towards 0.12 eV/Å. Atoms tagged 0 stayed where the potentials put them, and those tagged 2 moved as one body. The undoped stacks' and crystalline oxides' values were calculated beforehand in the DFT code, with the same PAW files. A threshold shift is the vacuum step of a blank, which is the same stack with a layer of HfO₂, less this stack's.", "check_against_measurements": "This method missed its check: for six elements, differences between mean shifts were 0.32 V off, where 0.25 was allowed and predicting no change gives 0.44. That supports a large change's direction, and not its size. The other quantities are unchecked. No measured shift was compared for Nb.", "limits": "There is no silicon channel, gate metal or fixed charge, and the layer was put at the interface by hand. The potentials have no explicit long-range electrostatics. PET-MAD's energies favour large dipoles more than r²SCAN's do, so it probably exaggerates differences between layers. The slab's free faces can set its gap. The melt's height is fixed by an assumed volume for each oxide, which the added thickness mostly repeats.", "note": "This is one small glass. Its step scatters from glass to glass by 0.6 to 1.2 V, depending on the layer, so only the mean of many is a prediction. A state's shares are as the DFT code divides it among the atoms, and another division would give other shares.", "zero_of_the_shifts": "The blank only adds HfO₂ to HfO₂, which should shift nothing, yet its vacuum step lies 0.26 ± 0.05 V from that of the stack with no layer, for an unknown cause. So the zero of these shifts is unsure by about that much, and those from the blank were mostly more negative than the measured ones. This layer's mean shift is negative from the blank and positive from the stack with no layer, so the calculation doesn't show which way it moves a threshold.", "threshold_shift_of_all_cells_V": {"mean": -0.194, "standard_error": 0.054, "cells": 128, "mean_from_the_stack_with_no_layer": 0.071}, "r2SCAN": {"vacuum_step_hafnia_less_silica_eV": -1.253, "slab_gap_eV": 3.103, "highest_filled_state_shares": {"Si": 0.0, "O": 0.94, "Hf": 0.06, "Nb": 0.0}, "lowest_empty_state_shares": {"Si": 0.01, "O": 0.31, "Hf": 0.01, "Nb": 0.66}, "threshold_shift_V": -0.166, "largest_force_left_eV_per_angstrom": 0.081, "dopants": {"Nb": {"effective_coordination_number": 4.77, "oxygen_bond_angstrom": 1.919, "share_of_its_oxygens_on_Si": 0.21, "share_of_its_oxygens_on_Hf": 0.52}}, "Si_O_Si_bridges": 42, "oxygens_on_one_Si": 12, "O_O_bonds": 0}, "structure_from_the_learned_potentials": {"cell_angstrom": [10.5, 10.5, 30.0], "elements": "Si O O Si Si Si Si O O Si Si O Si O O O O O O Si O O Si O O O O Si O Si O Si O O O O O O Si O O O Si O Si O Si Si O Si O Si Si O O Si O O O O O O O Si O Si O O O O O O O O O Hf Hf Hf O O O Hf O Hf O Hf O Hf Hf Hf O O O Hf O O Hf Hf O O Hf Hf O O O Hf O O Hf O O Hf O O O O O Hf Hf O O Hf O O Hf O O Hf Hf O O O O O O O O O O O Hf O O O O O O Nb O O O Nb O O Nb Nb O O Nb O O O O Nb O O O O Nb Nb O O", "tags": "0001100000110101011101100110010111110111010011111000110111100100101010101212122222122221221121121121212111221112112121221122122221112112112111221111111111111111111111111111", "positions_angstrom": [[0.76, 0.581, 5.993], [4.452, 4.374, 8.159], [8.65, 3.185, 6.882], [4.151, 5.16, 11.537], [9.673, 4.197, 10.684], [4.683, 7.5, 6.692], [5.706, 1.906, 6.085], [0.191, 9.733, 6.699], [2.17, 0.05, 5.34], [8.631, 1.666, 6.293], [7.236, 7.639, 10.85], [7.728, 6.674, 12.058], [9.533, 9.768, 7.842], [2.8, 3.048, 15.099], [4.379, 6.017, 6.079], [10.314, 2.914, 11.511], [1.183, 1.844, 6.918], [9.827, 10.484, 11.932], [8.187, 4.252, 11.313], [4.978, 9.402, 10.736], [5.341, 3.475, 5.821], [5.592, 10.064, 9.383], [7.24, 5.13, 12.283], [3.704, 10.429, 7.595], [3.813, 7.754, 8.048], [1.324, 9.315, 13.154], [0.124, 5.436, 11.038], [9.352, 4.511, 7.486], [2.787, 3.875, 6.182], [10.421, 2.734, 13.132], [4.206, 8.718, 5.702], [1.31, 10.155, 17.644], [10.101, 9.991, 9.342], [6.49, 1.628, 14.065], [3.464, 8.937, 10.367], [4.288, 2.004, 17.951], [7.197, 1.58, 5.542], [3.894, 6.361, 10.472], [3.584, 3.363, 9.224], [5.727, 8.065, 11.197], [8.646, 0.603, 7.535], [3.607, 3.885, 10.73], [1.56, 3.396, 7.129], [2.054, 3.38, 8.675], [3.234, 7.52, 9.558], [0.695, 4.046, 13.706], [0.792, 6.866, 10.846], [0.069, 10.324, 13.362], [1.763, 6.995, 12.112], [7.62, 7.162, 7.841], [9.89, 1.242, 5.3], [4.726, 0.668, 8.625], [1.458, 7.733, 13.512], [0.731, 1.348, 13.642], [8.622, 8.436, 7.838], [9.54, 9.435, 10.744], [7.272, 6.876, 9.408], [3.961, 1.789, 9.497], [7.301, 4.546, 13.808], [9.582, 4.357, 9.082], [0.354, 4.46, 6.85], [10.174, 7.99, 11.011], [4.675, 0.869, 5.365], [4.265, 4.461, 6.534], [7.968, 9.083, 10.747], [3.661, 10.243, 5.97], [1.646, 7.146, 9.492], [8.454, 5.859, 7.257], [8.266, 8.678, 17.577], [5.608, 1.663, 7.702], [5.739, 5.029, 11.743], [6.298, 7.531, 6.954], [9.69, 6.42, 16.888], [6.424, 1.847, 24.698], [6.935, 1.398, 16.751], [4.986, 1.846, 23.172], [3.826, 8.077, 15.729], [10.242, 5.341, 23.168], [6.098, 0.095, 22.886], [8.869, 5.34, 24.636], [3.572, 7.101, 22.693], [10.236, 1.845, 23.169], [2.552, 9.663, 15.458], [4.984, 8.847, 23.178], [3.57, 0.099, 22.69], [7.571, 0.094, 24.27], [8.83, 3.586, 22.685], [4.007, 8.496, 19.185], [7.574, 7.094, 24.271], [7.575, 3.591, 24.268], [5.833, 7.438, 18.894], [5.359, 9.104, 16.856], [3.613, 8.851, 24.65], [6.886, 7.175, 20.588], [0.128, 7.257, 14.281], [8.824, 7.096, 22.686], [1.426, 0.193, 20.73], [6.73, 0.006, 20.727], [1.172, 8.846, 24.697], [0.798, 7.124, 19.107], [2.321, 7.096, 24.275], [3.898, 2.932, 19.646], [6.107, 3.594, 22.877], [5.275, 2.147, 21.0], [3.307, 0.921, 13.41], [0.302, 3.722, 20.25], [0.858, 3.593, 22.877], [6.43, 5.342, 24.698], [7.042, 3.46, 20.657], [9.638, 9.863, 14.567], [5.036, 9.152, 14.256], [2.323, 3.593, 24.272], [5.181, 6.488, 16.206], [8.51, 3.733, 16.491], [0.85, 7.095, 22.884], [3.238, 6.638, 19.845], [0.848, 0.097, 22.884], [9.644, 8.382, 19.151], [2.319, 0.097, 24.274], [8.865, 8.846, 24.641], [8.576, 6.684, 19.487], [9.568, 8.177, 15.69], [3.614, 1.846, 24.647], [3.58, 3.592, 22.689], [2.125, 5.735, 18.189], [6.099, 7.096, 22.887], [1.178, 5.343, 24.698], [10.235, 8.846, 23.17], [4.99, 5.343, 23.174], [5.414, 8.724, 21.092], [3.134, 7.454, 17.503], [2.242, 4.12, 19.803], [8.821, 0.096, 22.684], [0.298, 5.465, 21.161], [8.775, 3.999, 19.626], [6.425, 8.845, 24.7], [2.64, 8.997, 20.657], [5.568, 10.344, 19.1], [1.172, 1.849, 24.699], [7.764, 1.609, 20.506], [1.649, 7.212, 20.92], [2.734, 1.464, 20.17], [3.618, 5.344, 24.642], [8.864, 1.84, 24.643], [0.377, 8.924, 17.082], [0.113, 8.744, 21.063], [4.411, 0.901, 15.64], [2.284, 4.681, 14.501], [2.714, 7.161, 14.373], [6.026, 3.764, 18.914], [6.221, 5.349, 21.106], [7.473, 3.018, 14.956], [7.611, 7.684, 15.322], [9.026, 2.565, 13.929], [5.538, 4.768, 17.27], [2.553, 1.017, 15.21], [0.399, 10.365, 19.022], [0.161, 1.857, 21.073], [5.077, 0.354, 13.656], [1.921, 5.392, 16.147], [7.19, 5.807, 17.481], [5.776, 3.681, 15.842], [2.839, 9.904, 18.146], [9.037, 4.999, 17.83], [1.284, 1.003, 16.689], [0.35, 4.464, 18.272], [7.997, 9.042, 20.328], [3.481, 5.044, 13.016], [6.746, 7.707, 16.944], [5.426, 0.682, 17.353], [3.811, 4.613, 17.919], [5.235, 0.064, 11.808]]}, "structure_after_r2SCAN": {"cell_angstrom": [10.5, 10.5, 30.0], "elements": "Si O O Si Si Si Si O O Si Si O Si O O O O O O Si O O Si O O O O Si O Si O Si O O O O O O Si O O O Si O Si O Si Si O Si O Si Si O O Si O O O O O O O Si O Si O O O O O O O O O Hf Hf Hf O O O Hf O Hf O Hf O Hf Hf Hf O O O Hf O O Hf Hf O O Hf Hf O O O Hf O O Hf O O Hf O O O O O Hf Hf O O Hf O O Hf O O Hf Hf O O O O O O O O O O O Hf O O O O O O Nb O O O Nb O O Nb Nb O O Nb O O O O Nb O O O O Nb Nb O O", "tags": "0001100000110101011101100110010111110111010011111000110111100100101010101212122222122221221121121121212111221112112121221122122221112112112111221111111111111111111111111111", "positions_angstrom": [[0.76, 0.581, 5.993], [4.452, 4.374, 8.159], [8.65, 3.185, 6.882], [4.264, 5.289, 11.488], [9.732, 4.404, 10.677], [4.683, 7.5, 6.692], [5.706, 1.906, 6.085], [0.191, 9.733, 6.699], [2.17, 0.05, 5.34], [8.631, 1.666, 6.293], [7.308, 7.821, 10.831], [7.851, 6.851, 11.998], [9.533, 9.768, 7.842], [3.058, 3.642, 15.153], [4.379, 6.017, 6.079], [10.496, 3.266, 11.582], [1.183, 1.844, 6.918], [9.96, 10.835, 11.828], [8.254, 4.383, 11.305], [5.056, 9.548, 10.782], [5.341, 3.475, 5.821], [5.645, 10.096, 9.366], [7.338, 5.326, 12.23], [3.704, 10.429, 7.595], [3.813, 7.754, 8.048], [1.581, 9.743, 12.956], [0.055, 5.748, 10.944], [9.352, 4.511, 7.486], [2.787, 3.875, 6.182], [10.639, 3.182, 13.198], [4.206, 8.718, 5.702], [1.637, 11.003, 17.62], [10.17, 10.035, 9.299], [6.693, 2.221, 13.898], [3.549, 9.062, 10.398], [4.648, 2.909, 17.846], [7.197, 1.58, 5.542], [3.976, 6.489, 10.445], [3.588, 3.388, 9.239], [5.823, 8.239, 11.284], [8.646, 0.603, 7.535], [3.668, 3.996, 10.724], [1.56, 3.396, 7.129], [2.054, 3.38, 8.675], [3.285, 7.656, 9.582], [0.892, 4.498, 13.772], [0.838, 7.122, 10.964], [0.332, 10.758, 13.196], [1.794, 7.165, 12.256], [7.62, 7.162, 7.841], [9.89, 1.242, 5.3], [4.726, 0.668, 8.625], [1.749, 8.211, 13.498], [0.998, 1.778, 13.522], [8.622, 8.436, 7.838], [9.626, 9.665, 10.764], [7.265, 6.992, 9.421], [3.968, 1.81, 9.498], [7.48, 4.916, 13.782], [9.582, 4.357, 9.082], [0.354, 4.46, 6.85], [10.305, 8.301, 11.228], [4.675, 0.869, 5.365], [4.265, 4.461, 6.534], [8.064, 9.255, 10.721], [3.661, 10.243, 5.97], [1.684, 7.37, 9.601], [8.454, 5.859, 7.257], [8.611, 9.527, 17.596], [5.608, 1.663, 7.702], [5.85, 5.138, 11.676], [6.298, 7.531, 6.954], [10.018, 7.141, 16.918], [6.753, 2.888, 24.718], [7.183, 2.109, 16.526], [5.315, 2.887, 23.192], [4.171, 8.739, 15.643], [10.571, 6.382, 23.188], [6.428, 1.136, 22.905], [9.198, 6.381, 24.656], [3.902, 8.142, 22.713], [10.565, 2.886, 23.189], [2.773, 10.284, 15.305], [5.313, 9.888, 23.198], [3.9, 1.14, 22.71], [7.901, 1.135, 24.29], [9.16, 4.627, 22.705], [4.335, 9.38, 19.103], [7.903, 8.135, 24.29], [7.904, 4.632, 24.288], [6.192, 8.372, 18.962], [5.632, 9.856, 16.894], [3.942, 9.892, 24.67], [7.237, 8.213, 20.69], [0.533, 7.866, 14.478], [9.154, 8.137, 22.706], [1.772, 1.173, 20.743], [6.995, 1.032, 20.714], [1.501, 9.887, 24.717], [1.131, 8.04, 19.127], [2.651, 8.137, 24.295], [4.23, 3.865, 19.586], [6.436, 4.635, 22.897], [5.557, 3.163, 21.015], [3.597, 1.631, 13.271], [0.647, 4.718, 20.299], [1.187, 4.634, 22.897], [6.759, 6.383, 24.718], [7.351, 4.473, 20.706], [9.944, 10.406, 14.463], [5.371, 9.802, 14.284], [2.652, 4.635, 24.291], [5.541, 7.254, 16.244], [8.827, 4.405, 16.473], [1.18, 8.137, 22.904], [3.569, 7.582, 19.838], [1.178, 1.138, 22.904], [9.965, 9.328, 19.22], [2.648, 1.138, 24.294], [9.194, 9.887, 24.66], [8.904, 7.738, 19.69], [9.911, 8.888, 15.765], [3.944, 2.887, 24.666], [3.909, 4.633, 22.709], [2.433, 6.612, 18.181], [6.428, 8.138, 22.907], [1.507, 6.384, 24.717], [10.565, 9.888, 23.19], [5.32, 6.384, 23.193], [5.754, 9.777, 21.122], [3.424, 8.289, 17.452], [2.588, 5.065, 19.836], [9.15, 1.138, 22.703], [0.65, 6.474, 21.187], [9.094, 4.962, 19.631], [6.754, 9.886, 24.72], [2.988, 9.978, 20.561], [5.903, 11.308, 19.024], [1.501, 2.89, 24.719], [8.065, 2.639, 20.667], [1.997, 8.2, 20.924], [3.085, 2.378, 20.049], [3.947, 6.386, 24.662], [9.194, 2.882, 24.663], [0.679, 9.759, 17.14], [0.475, 9.759, 21.084], [4.627, 1.529, 15.542], [2.493, 5.219, 14.516], [3.138, 7.796, 14.23], [6.358, 4.621, 18.942], [6.547, 6.374, 21.134], [7.697, 3.466, 15.014], [7.947, 8.407, 15.427], [9.292, 2.983, 14.069], [5.889, 5.561, 17.26], [2.755, 1.606, 15.054], [0.802, 11.318, 19.01], [0.542, 2.858, 21.087], [5.315, 0.954, 13.526], [2.294, 6.082, 16.133], [7.542, 6.603, 17.6], [6.11, 4.416, 15.873], [3.217, 10.792, 17.992], [9.365, 5.657, 17.746], [1.553, 1.758, 16.56], [0.694, 5.264, 18.285], [8.319, 10.14, 20.324], [3.652, 5.361, 12.984], [7.091, 8.53, 17.056], [5.615, 1.485, 17.252], [4.166, 5.516, 17.958], [5.316, 0.289, 11.757]]}, "run_times": ["melt and quench of 2 cells with the learned potential PET-MAD, 64 runs (172 atoms): 2,460 to 5,323 s each on 4 vCPUs (AMD EPYC, Intel Xeon).", "r²SCAN relaxation, 128 runs (172 atoms): 103 to 619 s each on 16 vCPUs (AMD EPYC, Intel Xeon).", "HSE06 single point, 4 runs (172 atoms): 422 to 573 s each on 16 vCPUs (AMD EPYC)."]}